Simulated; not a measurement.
{"formula": "Sr3AuAl3Ge2", "space_group": "P-62m", "property": "orbital make-up of the electronic states", "method": {"name": "r²SCAN, with Löwdin's projections of the states", "program": "our DFT code", "known_error": "In our tests on 61 crystals, our DFT code and VASP agreed within 0.05 eV on a centre and 1 point on a share nine times in ten, but another choice of orbitals often changes a share by 10 to 60% of itself, and typically moves a centre by 0.1 eV, or by 0.3 for an early metal's d and 0.7 for a metal's p."}, "notes": ["Our DFT code projects the states on free atoms' orbitals, made orthogonal by Löwdin's method, and our own script averages over energy, so counts and shares are approximate.", "A shell's centre is the mean energy of the middle 80% of its filled states, over all its element's atoms, and its marks are the means around their 10% and 90% points. Its count includes its share of the bonds, so a formally empty shell has one too.", "Energies are from the Fermi level, and states are counted down to −12 eV, or −17 for Al 3p, Ge 4s and Ge 4p. A shell may have gaps between its marks, so its centre is a mean and needn't be a level. Weight in a distant band can pull a mark far out, and the centre too.", "Densities of states are of both spins, and are converged to about 5%, except beside narrow peaks and in dips. Those at the Fermi level are averaged over about 0.1 eV, so beside a steep edge they take in its tail.", "The rest of the states lies in shells that aren't named, such as most elements' outer s, or in no orbital, as between the atoms. Most metals' empty p shells aren't projected on, so their neighbours' counts and shares take in part of that weight.", "The empty d shell of Sr is projected on for the shares, and not for the counts.", "The d shell of Sr is wide enough to take in part of the neighbours' states, so its weight at the Fermi level can be too high.", "These states are calculated without spin–orbit coupling, which would split Au 5d."], "structure": {"cell": {"a": 7.295, "c": 4.565}, "sites": [["Sr", "3f", 0.4264, 0, 0], ["Au", "1a", 0, 0, 0], ["Al", "3g", 0.7698, 0, 0.5], ["Ge", "2d", "1/3", "2/3", 0.5]], "relaxed_in": "r²SCAN", "starting_structure": "a calculated one from the Alexandria database"}, "values": {"filled_shells": {"Au 5d": {"electrons_per_atom": 9.6, "centre_eV": -5.25, "lower_mark_eV": -5.9, "upper_mark_eV": -4.4}, "Al 3p": {"electrons_per_atom": 2.4, "centre_eV": -2.92, "lower_mark_eV": -7.5, "upper_mark_eV": -0.7}, "Ge 4s": {"electrons_per_atom": 1.5, "centre_eV": -8.16, "lower_mark_eV": -9.1, "upper_mark_eV": -4.5}, "Ge 4p": {"electrons_per_atom": 3.6, "centre_eV": -1.9, "lower_mark_eV": -4.3, "upper_mark_eV": -0.7}}, "states_at_the_fermi_level_per_eV_per_atom": 0.17, "mean_states_per_eV_per_atom_in_ranges_from_the_fermi_level": {"−1.5 to 0 eV": 0.52, "−0.3 to 0 eV": 0.18, "0 to 0.3 eV": 0.16, "0 to 1.5 eV": 0.33}, "shares_at_the_fermi_level_percent": {"Al 3p": 27, "Ge 4p": 22, "Sr 4d": 20, "Au 5d": 5, "Ge 4s": 5, "the rest": 21}, "states_at_the_fermi_level_per_eV_per_atom_of_its_element": {"Sr 4d": 0.1, "Au 5d": 0.075, "Al 3p": 0.14, "Ge 4s": 0.037, "Ge 4p": 0.17}}, "ground_state": {"method": "r²SCAN", "program": "our DFT code", "energy_above_hull_meV_per_atom": 62, "magnetic_order": "none"}, "notes_on_the_results": {"notes": ["Within 1.5 eV of the Fermi level the density of states, per eV and atom and averaged over about 0.1 eV, is highest (0.98) at −1.15 eV. It stays above half of that from −1.43 to −0.58 eV. Within 1.5 eV of the Fermi level it is lowest (0.15) at +0.20 eV."]}, "run_times": {"this_property": ["Our DFT code, r²SCAN single point with density of states, 2 runs (9 atoms, 288 k-points, 1,815-point k-mesh for the density of states): 20 to 22 s each on 16 vCPUs (AMD EPYC).", "Of these, the runs added for the analysis of the shells (methods run: r²SCAN) used 5.3 vCPU-minutes.", "Of these, the runs added for the analysis of the Fermi level (methods run: r²SCAN) used 5.9 vCPU-minutes.", "A calculation may also rest on runs that weren't added for it."]}}